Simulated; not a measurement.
{"formula": "CaHfBi", "space_group": "P4/nmm", "property": "electric field gradients and quadrupole couplings", "method": {"name": "r²SCAN+rVV10", "program": "dft", "known_error": "In our tests on 74 crystals, 83 quadrupole couplings of various elements lay typically 10% from the measured ones, and within 25% four times in five, though small ones can be far off."}, "notes": ["The gradients are for atoms at rest. Vzz is the tensor's principal value of largest size. A coupling is the size of eQVzz/h, for the isotope's tabulated quadrupole moment Q (Stone, IAEA, INDC(NDS)-0833, 2021, and for Bi arXiv:2503.19488). The gradients are calculated with harder PAW data than usual, which can change the gradients at elements other than Bi by about a tenth.", "Spin–orbit coupling is left out, which can move the gradients at and beside Hf and Bi. In our tests it moved some heavy elements' by next to nothing, and Bi's in Bi₂Se₃ by over half."], "caution": "Some of these results are doubtful; see the notes after them.", "values": {"sites": {"Ca": {"Vzz_1e21_V_per_m2": -1.47, "asymmetry": 0.0, "isotope": "43Ca", "quadrupole_coupling_size_MHz": 1.45, "highest_NQR_line_MHz": 0.31}, "Hf": {"Vzz_1e21_V_per_m2": 12.9, "asymmetry": 0.0, "isotope": "177Hf", "quadrupole_coupling_size_MHz": 1051, "highest_NQR_line_MHz": 225}, "Bi": {"Vzz_1e21_V_per_m2": 7.86, "asymmetry": 0.0, "Vzz_axis": "along c (towards a neighbouring Ca)", "isotope": "209Bi", "quadrupole_coupling_size_MHz": 80.2, "highest_NQR_line_MHz": 13.4}}}, "structure": {"origin_choice": 2, "cell": {"a": 4.378, "c": 8.439}, "sites": [["Ca", "2c", 0.25, 0.25, 0.3397], ["Hf", "2a", 0.75, 0.25, 0], ["Bi", "2c", 0.25, 0.25, 0.7362]], "relaxed_in": "r²SCAN+rVV10", "starting_structure": "a calculated one from the Alexandria database"}, "ground_state": {"method": "r²SCAN+rVV10", "program": "dft", "energy_above_hull_meV_per_atom": 73, "magnetic_order": "none"}, "notes_on_the_results": {"notes": ["By Löwdin's projections, Bi's p orbital along the axis of Vzz holds 1.34 electrons, and the two across it 1.32 each on average. These counts move charge from anions to cations, so they compare only between sites with like neighbours, and to about 0.03 electron. In our tests an imbalance of under 0.2 electron followed the gradient poorly.", "At Ca and Hf, a coarser mesh of k-points may change the gradient by up to a quarter, or by 0.04 × 10²¹ V/m² where it is small."]}, "run_times": {"this_property": ["r²SCAN+rVV10 single point with electric field gradients (6 atoms, 2,366 k-points, 800 eV cutoff): 31 s on 16 vCPUs (AMD EPYC).", "r²SCAN+rVV10 single point with electric field gradients (6 atoms, 1,152 k-points, 800 eV cutoff): 63 s on 4 vCPUs (AMD EPYC).", "r²SCAN+rVV10 single point (6 atoms, 512 k-points): 14 s on 4 vCPUs (AMD EPYC).", "Together these used 13 vCPU-minutes."]}}